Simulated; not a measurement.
{"formula": "Ag4ZnPd3O8", "space_group": "C2/m", "property": "orbital make-up of the electronic states", "method": {"name": "r²SCAN, with Löwdin's projections of the states", "program": "our DFT code", "known_error": "In our tests on 61 crystals, our DFT code and VASP agreed within 0.05 eV on a centre and 1 point on a share nine times in ten, but another choice of orbitals often changes a share by 10 to 60% of itself, and typically moves a centre by 0.1 eV, or by 0.3 for an early metal's d and 0.7 for a metal's p."}, "notes": ["Our DFT code projects the states on free atoms' orbitals, made orthogonal by Löwdin's method, and our own script averages over energy, so counts and shares are approximate.", "A shell's centre is the mean energy of the middle 80% of its filled states, over all its element's atoms, and its marks are the means around their 10% and 90% points. Its count includes its share of the bonds, so a formally empty shell has one too.", "What a shell has below the lowest energy that is counted, as in the 2s bands of N, O and F, is left out, so its count can be short.", "In our tests against measurement (in arXiv:1505.05245 and arXiv:2007.11150), r²SCAN put the d states of Zn and Cd 1.6 to 3.2 eV too high.", "Energies are from the Fermi level, and states are counted down to −12 eV, or −17 for Zn 3d. A shell may have gaps between its marks, so its centre is a mean and needn't be a level. Weight in a distant band can pull a mark far out, and the centre too.", "Densities of states are of both spins, and are converged to about 5%, except beside narrow peaks and in dips. Those at the Fermi level are averaged over about 0.1 eV, so beside a steep edge they take in its tail.", "The rest of the states lies in shells that aren't named, such as most elements' outer s, or in no orbital, as between the atoms. Most metals' empty p shells aren't projected on, so their neighbours' counts and shares take in part of that weight.", "The remaining notes are on the crystal's structure and ground state.", "Without a U, r²SCAN can turn an insulating oxide or halide with moments into a metal.", "r²SCAN can give a metal moments that are too large, or that the real one lacks, and can choose the wrong order."], "caution": "The crystal's structure or ground state is in some doubt; see the notes after the results.", "values": {"filled_shells": {"Ag 4d": {"electrons_per_atom": 9.7, "centre_eV": -4.37, "lower_mark_eV": -6.0, "upper_mark_eV": -2.9}, "Zn 3d": {"electrons_per_atom": 9.9, "centre_eV": -5.85, "lower_mark_eV": -7.1, "upper_mark_eV": -3.9}, "Pd 4d": {"electrons_per_atom": 8.1, "centre_eV": -4.43, "lower_mark_eV": -7.5, "upper_mark_eV": -2.0}, "O 2p": {"electrons_per_atom": 5.0, "centre_eV": -5.02, "lower_mark_eV": -7.6, "upper_mark_eV": -2.1}}, "states_at_the_fermi_level_per_eV_per_atom": 0.27, "mean_states_per_eV_per_atom_in_ranges_from_the_fermi_level": {"−1.5 to 0 eV": 0.14, "−0.3 to 0 eV": 0.18, "0 to 0.3 eV": 0.4, "0 to 1.5 eV": 0.42}, "shares_at_the_fermi_level_percent": {"Pd 4d": 42, "O 2p": 35, "Ag 4d": 4, "the rest": 19}, "states_at_the_fermi_level_per_eV_per_atom_of_its_element": {"Ag 4d": 0.048, "Zn 3d": 0.01, "Pd 4d": 0.61, "O 2p": 0.19}}, "structure": {"cell": {"a": 10.869, "b": 6.168, "c": 7.176, "beta": 119.62}, "sites": [["Ag", "2a", 0, 0, 0], ["Ag", "2b", 0, 0.5, 0], ["Ag", "4e", 0.25, 0.25, 0], ["Zn", "2c", 0, 0, 0.5], ["Pd", "2d", 0, 0.5, 0.5], ["Pd", "4f", 0.25, 0.25, 0.5], ["O", "4i", 0.1158, 0, 0.334], ["O", "4i", 0.375, 0, 0.6736], ["O", "8j", 0.14, 0.2572, 0.6613]], "relaxed_in": "r²SCAN", "starting_structure": "a guess, made by putting other elements into another crystal's structure, and relaxing or resizing it with learned potentials"}, "ground_state": {"method": "r²SCAN", "program": "our DFT code", "energy_above_hull_meV_per_atom": 11, "magnetic_order": "ferromagnetic", "kind_of_order_is_decided_in_this_method": false}, "notes_on_the_results": {"notes": ["Within 1.5 eV of the Fermi level the density of states, per eV and atom and averaged over about 0.1 eV, is highest (0.62) at +0.75 eV. It stays above half of that from +0.03 to +1.28 eV. Within 1.5 eV of the Fermi level it is lowest (0.047) at −0.50 eV.", "The remaining notes are on the crystal's structure and ground state.", "The crystal's relaxation began in space group R-3m with 16 atoms in the primitive cell, and didn't keep that symmetry.", "The magnetic order is undecided, since the orders that were compared may have ended in different structures or states."]}, "run_times": {"this_property": ["Our DFT code, r²SCAN single point with density of states (16 atoms, 384 k-points, 2,156-point k-mesh for the density of states, spin-polarised): 2.8 min on 16 vCPUs (AMD EPYC)."]}}